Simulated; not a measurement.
{"formula": "Mg4Pt2Ga3", "space_group": "C2/m", "property": "Bader charges", "method": {"name": "r²SCAN, with Bader's analysis of the density", "program": "our DFT code", "known_error": "In our tests on over 100 crystals, our DFT code's and VASP's mean charges of an element differed by 0.01 e in the median, and by about 0.3 e at most, in perchlorates, where our DFT code's match a calculation with all the electrons."}, "notes": ["Sites are numbered by element in the order of the structure's list, and are given only where an element's atoms differ by 0.05 e or more.", "A Bader charge is not an oxidation state: in a salt it's usually smaller, and in an alloy it also counts how the atoms share the space.", "Our own script averages the atoms' charges, and gives any maximum of the density on a bond between two like atoms of a non-metal or metalloid to those atoms.", "Electrons between the atoms, as in an electride, count as an atom's unless the density has a maximum there.", "The values leave out spin–orbit coupling."], "structure": {"cell": {"a": 13.825, "b": 4.242, "c": 5.515, "beta": 98.18}, "sites": [["Mg", "4i", 0.2134, 0, 0.1802], ["Mg", "4i", 0.4142, 0, 0.6286], ["Pt", "4i", 0.4023, 0, 0.1098], ["Ga", "2a", 0, 0, 0], ["Ga", "4i", 0.1439, 0, 0.6672]], "relaxed_in": "r²SCAN", "starting_structure": "a calculated one from the Alexandria database"}, "values": {"mean_charges_e": {"Mg": 1.56, "Pt": -2.41, "Ga": -0.47}, "charges_of_unlike_sites_e": {"Ga1": 0.18, "Ga2": -0.8}, "mean_basin_volumes_Å3": {"Mg": 6.4, "Pt": 32.0, "Ga": 23.4}}, "ground_state": {"method": "r²SCAN", "program": "our DFT code", "energy_above_hull_meV_per_atom": 68, "magnetic_order": "none"}, "run_times": {"this_property": ["Our DFT code, r²SCAN single point with Bader charges (9 atoms, 576 k-points): 12 s on 16 vCPUs (AMD EPYC)."]}}